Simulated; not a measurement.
{"formula": "Cs2ZrF6", "space_group": "P-3m1", "property": "dielectric response", "method": {"name": "r²SCAN perturbation theory, at 0 K", "program": "dft", "known_error": "In our tests against measurements, in r²SCAN, electronic permittivities under 5, in transition metals' compounds, were typically 10% off (4 crystals), and static ones under 20 were 4% off (85, mostly measured at room temperature)."}, "notes": ["The indices and the reflectance, at normal incidence, hold well below the gap and above the vibrations, and the polarisability is by Clausius and Mossotti's relation. A single permittivity is a mean over directions, and the single index and the reflectance follow from the mean electronic permittivity. The principal indices are listed lowest first, and the birefringence is their spread.", "Tensors have x along a and y in the plane of a and b, and a Born tensor is that of the atom at its site's listed position, with a row for each direction of the field.", "The listed frequencies are harmonic, at Γ and transverse, with each degenerate set given once. Stability away from Γ wasn't calculated.", "The remaining notes are on the crystal's structure and ground state.", "The gap of a halide in r²SCAN is typically 25 to 35% too narrow, by our tests."], "caution": "The crystal's structure or ground state is in some doubt; see the notes after the results.", "structure": {"cell": {"a": 6.4, "c": 4.977}, "sites": [["Cs", "2d", "1/3", "2/3", 0.3023], ["Zr", "1a", 0, 0, 0], ["F", "6i", 0.1521, 0.8479, 0.7771]], "relaxed_in": "r²SCAN", "starting_structure": "a measured one from the Crystallography Open Database"}, "values": {"static_permittivity": 7.51, "electronic_permittivity": 2.25, "ionic_permittivity": 5.26, "refractive_index": 1.5, "principal_refractive_indices": [1.485, 1.51, 1.51], "birefringence": 0.025, "reflectance_below_the_gap": 0.04, "electronic_polarisability_Å3_per_formula_unit": 12.4, "static_permittivity_tensor": [[7.46, 0, 0], [0, 7.46, 0], [0, 0, 7.62]], "electronic_permittivity_tensor": [[2.28, 0, 0], [0, 2.28, 0], [0, 0, 2.21]], "born_charges_e": [{"site": "Cs", "mean": 1.36, "tensor": [[1.37, 0, 0], [0, 1.37, 0], [0, 0, 1.34]]}, {"site": "Zr", "mean": 4.44, "tensor": [[4.57, 0, 0], [0, 4.57, 0], [0, 0, 4.17]]}, {"site": "F", "mean": -1.19, "tensor": [[-1.38, 0.28, 0.45], [0.28, -1.06, -0.26], [0.45, -0.26, -1.14]]}], "infrared_active_frequencies_cm-1": [72, 84, 132, 168, 212, 478, 491], "permittivity_that_each_adds": [1.19, 2.53, 0.01, 0.4, 0.44, 0.22, 0.46], "other_optical_frequencies_cm-1": [57, 67, 70, 77, 150, 224, 236, 455, 569], "highest_polar_longitudinal_frequency_cm-1": 567}, "ground_state": {"method": "r²SCAN", "program": "dft", "energy_above_hull_meV_per_atom": 0, "magnetic_order": "none"}, "notes_on_the_results": {"notes": ["Of the 5.26 that the ions add to the mean permittivity, 2.53 comes from the vibration at 84 cm⁻¹ (kinetic energy 43% Cs, 38% F and 19% Zr), 1.19 from that at 72 cm⁻¹ (44% Cs, 33% F and 23% Zr) and 0.46 from that at 491 cm⁻¹ (70% F and 30% Zr). The polar vibrations' mean frequency, weighted by what each adds and taken over inverse squares, is 93 cm⁻¹.", "The lowest optical vibration's kinetic energy is 100% Cs, and the highest one's 100% F.", "The structure's symmetry forbids piezoelectricity.", "The remaining notes are on the crystal's structure and ground state.", "Learned potentials relaxed some other structures of this formula and put them higher, and DFT didn't calculate them, so one may still be lower."]}, "run_times": {"this_property": ["r²SCAN DFPT Γ-point phonons, permittivity and Born charges with their ground state (9 atoms, 60 k-points, further k-points of its own for the field's response): 15 s on 16 vCPUs (AMD EPYC)."]}}